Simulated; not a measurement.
{"material": "monolayer GeS on Al(111)", "family": "contacts to monolayer semiconductors", "design": {"channel": "GeS", "contact": "Al", "face": null}, "system": "monolayer GeS on Al(111)", "channel": "GeS", "contact": "Al", "contact_structure": "fcc", "contact_face": "(111)", "method": "One unstrained sheet on a slab of the contact, relaxed in r²SCAN+rVV10 by our DFT code, with 0.1 eV of Gaussian smearing, from a structure that the learned potential PET-MAD had chosen and relaxed. The free sheet's HSE06 band edges, with spin–orbit shifts from r²SCAN in VASP, are placed by the electrostatic potential at the sheet's innermost atoms. The values are the cells' weighted mean.", "check_against_measurements": {"summary": "Against published spectra of 18 monolayers on clean conductors (such as those of Bruix et al.), hole barriers were 0.20 eV off (root mean square, and 0.64 at worst), and the change from one channel to another 0.13 eV off, while three monolayer transistors' electron barriers (Xing et al. and Liu et al.) were 0.16 to 0.63 eV under the calculated ones. The change from one contact to another is much less sure: in those spectra it was 0.23 eV off, no better than predicting no change (0.20), and in devices, mostly of thicker flakes that were calculated as one sheet, it was 0.34 eV off against 0.42, a gain that rests on one laboratory's series, with only 5 of 14 large calculated changes measured at half their size or more. One more measured contact gave no result, as its relaxation didn't settle. A later comparison, with one spectrum each of MoSSe, WSSe, PtTe₂, phosphorene, arsenene and PbI₂ (such as that of Sakano et al.), was worse: their hole barriers were 0.38 eV off (0.73 for phosphorene), and a change of channel 0.41 eV, against 0.73 for predicting none. Beyond those, only the dichalcogenides of Mo and W, PtSe₂, InSe and GaSe were compared. The other properties, the metallic compounds and most of the other contacts weren't.", "properties": {"electron barrier": {"bar": "missed, with an error of 0.23 eV in a change of contact in spectra, against 0.20 for predicting no change, though it met the bar in devices and, over all the spectra, for a change of channel", "least_change_taken_as_resolved": "0.45 eV"}, "hole barrier": {"bar": "missed, with an error of 0.23 eV in a change of contact in spectra, against 0.20 for predicting no change, though it met the bar in devices and, over all the spectra, for a change of channel", "least_change_taken_as_resolved": "0.45 eV"}}, "failed": {"a barrier's change between two contacts, against spectra": "an error in a change of 0.23 eV, against a bar of 0.40 and 0.20 for predicting no change, though it beat that against devices"}}, "limits": "This is an ideal, clean and static contact to an undoped sheet, unlike a metal that is evaporated straight onto one. The free sheet's edges are moved rigidly, which leaves out the contact's screening of the gap and the mixing of their states. Barriers read from transistors can be far lower. Only pure Fe, Co and Ni have spin, and no charge density wave is looked for. The sheet can shift one thin slab's work function by up to about 0.3 eV.", "definitions": "The electron barrier is the sheet's conduction edge less the Fermi level, and the hole barrier the Fermi level less its valence edge. The spacing is between the two facing planes of atoms. The work of separation parts the two without letting either relax.", "free_sheet": {"structure": "puckered", "lattice_A": [3.532, 4.607], "ionisation_energy_eV": 5.555, "electron_affinity_eV": 3.155}, "values": {"electron_barrier_eV": 0.89, "hole_barrier_eV": 1.51, "work_function_of_slab_underside_eV": 4.111, "vacuum_level_change_on_adding_sheet_eV": 0.101, "rigid_work_of_separation_J_per_m2": 0.572, "spacing_between_outer_planes_A": 2.8}, "cells": [{"contact_thickness": "4 planes", "contact_strains": [0.0297, -0.0168], "area_A2": 97.64, "weight": 0.5, "values": {"electron_barrier_eV": 0.872, "hole_barrier_eV": 1.527, "work_function_of_slab_underside_eV": 4.05, "vacuum_level_change_on_adding_sheet_eV": 0.151, "rigid_work_of_separation_J_per_m2": 0.606, "spacing_between_outer_planes_A": 2.752}, "largest_force_eV_per_A": 0.021, "structure_from_learned_potential": {"cell_A": [[3.532, 4.607, 0.0], [-14.13, 9.213, 0.0], [0.0, 0.0, 26.492]], "symbols": ["Ge", "Ge", "S", "S", "Ge", "Ge", "S", "S", "Ge", "Ge", "S", "S", "Ge", "Ge", "S", "S", "Ge", "Ge", "S", "S", "Ge", "Ge", "S", "S", "Al", "Al", "Al", "Al", "Al", "Al", "Al", "Al", "Al", "Al", "Al", "Al", "Al", "Al", "Al", "Al", "Al", "Al", "Al", "Al", "Al", "Al", "Al", "Al", "Al", "Al", "Al", "Al", "Al", "Al", "Al", "Al", "Al", "Al", "Al", "Al", "Al", "Al", "Al", "Al", "Al", "Al", "Al", "Al", "Al", "Al", "Al", "Al", "Al", "Al", "Al", "Al", "Al", "Al", "Al", "Al"], "positions_A": [[-14.031, 15.824, 16.599], [-12.218, 18.097, 19.221], [-13.993, 16.528, 18.946], [-12.3, 18.869, 16.826], [-10.405, 10.974, 16.56], [-8.725, 13.414, 19.203], [-10.514, 11.892, 18.852], [-8.694, 14.068, 16.837], [-10.484, 15.721, 16.439], [-8.751, 18.087, 19.202], [-10.491, 16.507, 18.853], [-8.78, 18.774, 16.852], [-6.966, 10.777, 16.685], [-5.269, 13.259, 19.376], [-7.045, 11.714, 18.943], [-5.218, 13.866, 17.009], [-3.462, 6.705, 16.69], [-1.613, 8.915, 19.366], [-3.369, 7.279, 19.101], [-1.631, 9.596, 16.995], [-3.543, 10.988, 16.694], [-1.732, 13.318, 19.492], [-3.495, 11.693, 19.105], [-1.693, 13.864, 17.142], [0.0, 0.004, 13.826], [1.79, 2.328, 13.846], [-0.981, 2.622, 13.895], [-3.78, 2.904, 14.003], [0.771, 4.908, 13.867], [-2.014, 5.174, 14.011], [-4.798, 5.515, 13.904], [-7.553, 5.926, 13.922], [-3.05, 7.81, 13.996], [-5.806, 8.242, 13.88], [-8.58, 8.612, 13.928], [-11.373, 8.912, 13.909], [-6.795, 10.943, 14.001], [-9.591, 11.239, 13.938], [-10.85, 12.175, 11.601], [-12.616, 9.872, 11.601], [-1.262, 0.987, 11.601], [-0.505, 5.923, 11.601], [0.505, 3.29, 11.601], [-2.271, 3.62, 11.601], [-5.046, 3.949, 11.601], [-4.289, 8.884, 11.601], [-3.28, 6.252, 11.601], [-6.056, 6.581, 11.601], [-8.831, 6.91, 11.601], [-8.074, 11.846, 11.601], [-7.065, 9.213, 11.601], [-9.84, 9.542, 11.601], [-11.102, 10.53, 9.314], [-9.336, 12.833, 9.314], [2.019, 3.949, 9.314], [-0.757, 4.278, 9.314], [0.252, 1.645, 9.314], [-2.523, 1.974, 9.314], [-1.766, 6.91, 9.314], [-4.542, 7.239, 9.314], [-3.532, 4.607, 9.314], [-6.308, 4.936, 9.314], [-5.551, 9.872, 9.314], [-8.327, 10.201, 9.314], [-7.317, 7.568, 9.314], [-10.093, 7.897, 9.314], [-11.354, 8.884, 7.0], [-9.588, 11.188, 7.0], [-12.364, 11.517, 7.0], [-1.009, 2.632, 7.0], [0.0, 0.0, 7.0], [0.757, 4.936, 7.0], [-2.019, 5.265, 7.0], [-4.794, 5.594, 7.0], [-3.785, 2.962, 7.0], [-3.028, 7.897, 7.0], [-5.803, 8.226, 7.0], [-8.579, 8.555, 7.0], [-7.57, 5.923, 7.0], [-6.813, 10.859, 7.0]]}, "structure_after_dft": {"cell_A": [[3.532, 4.607, 0.0], [-14.13, 9.213, 0.0], [0.0, 0.0, 26.492]], "symbols": ["Ge", "Ge", "S", "S", "Ge", "Ge", "S", "S", "Ge", "Ge", "S", "S", "Ge", "Ge", "S", "S", "Ge", "Ge", "S", "S", "Ge", "Ge", "S", "S", "Al", "Al", "Al", "Al", "Al", "Al", "Al", "Al", "Al", "Al", "Al", "Al", "Al", "Al", "Al", "Al", "Al", "Al", "Al", "Al", "Al", "Al", "Al", "Al", "Al", "Al", "Al", "Al", "Al", "Al", "Al", "Al", "Al", "Al", "Al", "Al", "Al", "Al", "Al", "Al", "Al", "Al", "Al", "Al", "Al", "Al", "Al", "Al", "Al", "Al", "Al", "Al", "Al", "Al", "Al", "Al"], "positions_A": [[-14.005, 15.888, 16.655], [-12.189, 18.13, 19.276], [-13.973, 16.556, 19.023], [-12.258, 18.89, 16.88], [-10.446, 10.994, 16.578], [-8.748, 13.389, 19.242], [-10.531, 11.857, 18.906], [-8.718, 14.054, 16.864], [-10.446, 15.781, 16.484], [-8.713, 18.096, 19.239], [-10.476, 16.542, 18.904], [-8.743, 18.837, 16.881], [-6.979, 10.847, 16.706], [-5.266, 13.286, 19.369], [-7.046, 11.719, 19.009], [-5.226, 13.882, 16.981], [-3.445, 6.689, 16.745], [-1.62, 8.907, 19.412], [-3.373, 7.267, 19.146], [-1.619, 9.573, 17.039], [-3.518, 10.996, 16.746], [-1.716, 13.344, 19.49], [-3.483, 11.718, 19.15], [-1.689, 13.905, 17.129], [0.035, -0.006, 13.826], [1.805, 2.303, 13.851], [-0.973, 2.598, 13.876], [-3.765, 2.881, 13.973], [0.794, 4.899, 13.853], [-1.994, 5.201, 13.958], [-4.777, 5.534, 13.885], [-7.528, 5.928, 13.909], [-3.022, 7.82, 13.959], [-5.772, 8.238, 13.88], [-8.539, 8.598, 13.925], [-11.323, 8.902, 13.884], [-6.771, 10.903, 13.932], [-9.559, 11.207, 13.89], [-10.85, 12.175, 11.58], [-12.616, 9.872, 11.58], [-1.262, 0.987, 11.58], [-0.505, 5.923, 11.58], [0.505, 3.29, 11.58], [-2.271, 3.62, 11.58], [-5.046, 3.949, 11.58], [-4.289, 8.884, 11.58], [-3.28, 6.252, 11.58], [-6.056, 6.581, 11.58], [-8.831, 6.91, 11.58], [-8.074, 11.846, 11.58], [-7.065, 9.213, 11.58], [-9.84, 9.542, 11.58], [-11.102, 10.53, 9.305], [-9.336, 12.833, 9.305], [2.019, 3.949, 9.305], [-0.757, 4.278, 9.305], [0.252, 1.645, 9.305], [-2.523, 1.974, 9.305], [-1.766, 6.91, 9.305], [-4.542, 7.239, 9.305], [-3.532, 4.607, 9.305], [-6.308, 4.936, 9.305], [-5.551, 9.872, 9.305], [-8.327, 10.201, 9.305], [-7.317, 7.568, 9.305], [-10.093, 7.897, 9.305], [-11.354, 8.884, 6.998], [-9.588, 11.188, 6.998], [-12.364, 11.517, 6.998], [-1.009, 2.632, 6.998], [0.0, 0.0, 6.998], [0.757, 4.936, 6.998], [-2.019, 5.265, 6.998], [-4.794, 5.594, 6.998], [-3.785, 2.962, 6.998], [-3.028, 7.897, 6.998], [-5.803, 8.226, 6.998], [-8.579, 8.555, 6.998], [-7.57, 5.923, 6.998], [-6.813, 10.859, 6.998]]}}, {"contact_thickness": "5 planes", "contact_strains": [0.0297, -0.0168], "area_A2": 97.64, "weight": 0.5, "values": {"electron_barrier_eV": 0.908, "hole_barrier_eV": 1.492, "work_function_of_slab_underside_eV": 4.173, "vacuum_level_change_on_adding_sheet_eV": 0.051, "rigid_work_of_separation_J_per_m2": 0.538, "spacing_between_outer_planes_A": 2.848}, "largest_force_eV_per_A": 0.017, "structure_from_learned_potential": {"cell_A": [[3.532, 4.607, 0.0], [-14.13, 9.213, 0.0], [0.0, 0.0, 28.798]], "symbols": ["Ge", "Ge", "S", "S", "Ge", "Ge", "S", "S", "Ge", "Ge", "S", "S", "Ge", "Ge", "S", "S", "Ge", "Ge", "S", "S", "Ge", "Ge", "S", "S", "Al", "Al", "Al", "Al", "Al", "Al", "Al", "Al", "Al", "Al", "Al", "Al", "Al", "Al", "Al", "Al", "Al", "Al", "Al", "Al", "Al", "Al", "Al", "Al", "Al", "Al", "Al", "Al", "Al", "Al", "Al", "Al", "Al", "Al", "Al", "Al", "Al", "Al", "Al", "Al", "Al", "Al", "Al", "Al", "Al", "Al", "Al", "Al", "Al", "Al", "Al", "Al", "Al", "Al", "Al", "Al", "Al", "Al", "Al", "Al", "Al", "Al", "Al", "Al", "Al", "Al", "Al", "Al", "Al", "Al"], "positions_A": [[-14.039, 15.826, 18.91], [-12.226, 18.104, 21.533], [-14.001, 16.534, 21.256], [-12.306, 18.871, 19.14], [-10.414, 10.981, 18.868], [-8.733, 13.421, 21.514], [-10.52, 11.897, 21.162], [-8.706, 14.078, 19.15], [-10.494, 15.729, 18.757], [-8.756, 18.092, 21.515], [-10.499, 16.513, 21.167], [-8.786, 18.779, 19.165], [-6.973, 10.785, 18.991], [-5.275, 13.267, 21.684], [-7.051, 11.723, 21.25], [-5.226, 13.874, 19.319], [-3.468, 6.706, 19.0], [-1.622, 8.92, 21.675], [-3.378, 7.284, 21.409], [-1.638, 9.599, 19.305], [-3.549, 10.994, 19.002], [-1.74, 13.324, 21.798], [-3.502, 11.7, 21.411], [-1.7, 13.872, 19.449], [-0.003, 0.005, 16.129], [1.787, 2.33, 16.15], [-0.982, 2.622, 16.202], [-3.783, 2.904, 16.309], [0.767, 4.91, 16.17], [-2.018, 5.174, 16.311], [-4.801, 5.513, 16.205], [-7.555, 5.928, 16.225], [-3.054, 7.809, 16.301], [-5.809, 8.243, 16.182], [-8.582, 8.614, 16.227], [-11.374, 8.914, 16.207], [-6.798, 10.945, 16.305], [-9.594, 11.242, 16.242], [-10.85, 12.175, 13.906], [-12.616, 9.872, 13.906], [-1.262, 0.987, 13.906], [-0.505, 5.923, 13.906], [0.505, 3.29, 13.906], [-2.271, 3.62, 13.906], [-5.046, 3.949, 13.906], [-4.289, 8.884, 13.906], [-3.28, 6.252, 13.906], [-6.056, 6.581, 13.906], [-8.831, 6.91, 13.906], [-8.074, 11.846, 13.906], [-7.065, 9.213, 13.906], [-9.84, 9.542, 13.906], [-11.102, 10.53, 11.611], [-9.336, 12.833, 11.611], [2.019, 3.949, 11.611], [-0.757, 4.278, 11.611], [0.252, 1.645, 11.611], [-2.523, 1.974, 11.611], [-1.766, 6.91, 11.611], [-4.542, 7.239, 11.611], [-3.532, 4.607, 11.611], [-6.308, 4.936, 11.611], [-5.551, 9.872, 11.611], [-8.327, 10.201, 11.611], [-7.317, 7.568, 11.611], [-10.093, 7.897, 11.611], [-11.354, 8.884, 9.317], [-9.588, 11.188, 9.317], [-12.364, 11.517, 9.317], [-1.009, 2.632, 9.317], [0.0, 0.0, 9.317], [0.757, 4.936, 9.317], [-2.019, 5.265, 9.317], [-4.794, 5.594, 9.317], [-3.785, 2.962, 9.317], [-3.028, 7.897, 9.317], [-5.803, 8.226, 9.317], [-8.579, 8.555, 9.317], [-7.57, 5.923, 9.317], [-6.813, 10.859, 9.317], [-8.074, 11.846, 7.0], [-9.84, 9.542, 7.0], [-12.616, 9.872, 7.0], [-1.262, 0.987, 7.0], [-10.85, 12.175, 7.0], [0.505, 3.29, 7.0], [-2.271, 3.62, 7.0], [-5.046, 3.949, 7.0], [-0.505, 5.923, 7.0], [-3.28, 6.252, 7.0], [-6.056, 6.581, 7.0], [-8.831, 6.91, 7.0], [-4.289, 8.884, 7.0], [-7.065, 9.213, 7.0]]}, "structure_after_dft": {"cell_A": [[3.532, 4.607, 0.0], [-14.13, 9.213, 0.0], [0.0, 0.0, 28.798]], "symbols": ["Ge", "Ge", "S", "S", "Ge", "Ge", "S", "S", "Ge", "Ge", "S", "S", "Ge", "Ge", "S", "S", "Ge", "Ge", "S", "S", "Ge", "Ge", "S", "S", "Al", "Al", "Al", "Al", "Al", "Al", "Al", "Al", "Al", "Al", "Al", "Al", "Al", "Al", "Al", "Al", "Al", "Al", "Al", "Al", "Al", "Al", "Al", "Al", "Al", "Al", "Al", "Al", "Al", "Al", "Al", "Al", "Al", "Al", "Al", "Al", "Al", "Al", "Al", "Al", "Al", "Al", "Al", "Al", "Al", "Al", "Al", "Al", "Al", "Al", "Al", "Al", "Al", "Al", "Al", "Al", "Al", "Al", "Al", "Al", "Al", "Al", "Al", "Al", "Al", "Al", "Al", "Al", "Al", "Al"], "positions_A": [[-14.021, 15.877, 19.053], [-12.216, 18.149, 21.677], [-13.985, 16.554, 21.417], [-12.257, 18.866, 19.301], [-10.442, 11.029, 18.98], [-8.744, 13.422, 21.626], [-10.522, 11.878, 21.311], [-8.734, 14.104, 19.261], [-10.469, 15.819, 18.958], [-8.706, 18.119, 21.641], [-10.478, 16.556, 21.35], [-8.74, 18.838, 19.288], [-6.984, 10.883, 19.072], [-5.264, 13.313, 21.73], [-7.043, 11.751, 21.378], [-5.227, 13.912, 19.359], [-3.444, 6.669, 19.126], [-1.635, 8.913, 21.771], [-3.391, 7.272, 21.514], [-1.632, 9.569, 19.406], [-3.516, 11.022, 19.12], [-1.726, 13.362, 21.83], [-3.487, 11.73, 21.505], [-1.693, 13.929, 19.477], [0.019, -0.009, 16.141], [1.789, 2.304, 16.154], [-0.975, 2.601, 16.196], [-3.769, 2.89, 16.283], [0.783, 4.902, 16.161], [-2.002, 5.198, 16.238], [-4.784, 5.537, 16.189], [-7.538, 5.928, 16.21], [-3.023, 7.829, 16.256], [-5.778, 8.238, 16.189], [-8.555, 8.594, 16.214], [-11.341, 8.9, 16.18], [-6.786, 10.902, 16.239], [-9.581, 11.209, 16.206], [-10.85, 12.175, 13.869], [-12.616, 9.872, 13.869], [-1.262, 0.987, 13.869], [-0.505, 5.923, 13.869], [0.505, 3.29, 13.869], [-2.271, 3.62, 13.869], [-5.046, 3.949, 13.869], [-4.289, 8.884, 13.869], [-3.28, 6.252, 13.869], [-6.056, 6.581, 13.869], [-8.831, 6.91, 13.869], [-8.074, 11.846, 13.869], [-7.065, 9.213, 13.869], [-9.84, 9.542, 13.869], [-11.102, 10.53, 11.574], [-9.336, 12.833, 11.574], [2.019, 3.949, 11.574], [-0.757, 4.278, 11.574], [0.252, 1.645, 11.574], [-2.523, 1.974, 11.574], [-1.766, 6.91, 11.574], [-4.542, 7.239, 11.574], [-3.532, 4.607, 11.574], [-6.308, 4.936, 11.574], [-5.551, 9.872, 11.574], [-8.327, 10.201, 11.574], [-7.317, 7.568, 11.574], [-10.093, 7.897, 11.574], [-11.354, 8.884, 9.281], [-9.588, 11.188, 9.281], [-12.364, 11.517, 9.281], [-1.009, 2.632, 9.281], [0.0, 0.0, 9.281], [0.757, 4.936, 9.281], [-2.019, 5.265, 9.281], [-4.794, 5.594, 9.281], [-3.785, 2.962, 9.281], [-3.028, 7.897, 9.281], [-5.803, 8.226, 9.281], [-8.579, 8.555, 9.281], [-7.57, 5.923, 9.281], [-6.813, 10.859, 9.281], [-8.074, 11.846, 6.953], [-9.84, 9.542, 6.953], [-12.616, 9.872, 6.953], [-1.262, 0.987, 6.953], [-10.85, 12.175, 6.953], [0.505, 3.29, 6.953], [-2.271, 3.62, 6.953], [-5.046, 3.949, 6.953], [-0.505, 5.923, 6.953], [-3.28, 6.252, 6.953], [-6.056, 6.581, 6.953], [-8.831, 6.91, 6.953], [-4.289, 8.884, 6.953], [-7.065, 9.213, 6.953]]}}], "run_times": ["starting structure from the learned potential PET-MAD, 2 runs (80 to 94 atoms): 54 to 80 s each on 16 vCPUs (AMD EPYC).", "r²SCAN+rVV10 relaxation in our DFT code, 2 runs (80 to 94 atoms): 290 to 447 s each on 16 vCPUs (AMD EPYC, Intel Xeon).", "r²SCAN+rVV10 single point in our DFT code, 2 runs (80 to 94 atoms): 35 to 52 s each on 60 vCPUs (AMD EPYC).", "r²SCAN+rVV10 single points on the whole and its two parts in our DFT code, 2 runs (80 to 94 atoms): 141 to 166 s each on 16 vCPUs (Intel Xeon)."]}